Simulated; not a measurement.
{"reaction": "Ru(C6H6)(dmbd) → Ru(C6H6) + dmbd", "what": "Loss of dmbd from (benzene)(2,3-dimethylbutadiene)ruthenium as a neutral molecule, in the gas", "ligands": {"C6H6": "benzene", "dmbd": "2,3-dimethylbutadiene"}, "about": "Each species is calculated as one uncharged molecule in vacuum, in its lowest form found, whatever its form in a real solid, liquid or vapour. Molecules are chosen to fill series, and some have never been made.", "series": ["Loss of L from Ru(C6H6)L as a neutral molecule, in the gas"], "method": {"program": "The DFT code, in Gaussian basis sets, with all electrons and scalar relativity (X2C).", "structures": "Shapes, conformers and spins were searched with the learned potential OrbMol-v2. The lowest few of each spin were then relaxed in PBE0-D3(BJ), which also gave the harmonic vibrations. That used x2c-TZVPPall on C and H, and the energies' basis on other atoms.", "energies": "Single points on those structures, each with a search for lower electronic states, in x2c-TZVPPall (quadruple zeta from K on) with added diffuse functions, and with no counterpoise correction. Open shells are unrestricted, and so is a singlet where that lowers it. Each species has the spin that is lowest in ωB97M-V, which is the main method. ωB97M(2) is a double hybrid. Its second-order term can fail badly for a partly filled d shell, above all in the first row.", "CCSD(T)": "On restricted Hartree–Fock orbitals, in x2c-TZVPPall, plus MP2's change on going to x2c-QZVPPall with added diffuse functions. Hf to Hg instead have cc-pwCVTZ-PP and cc-pwCVQZ-PP, with core potentials. The valence is correlated, with any shells just under it, and the rest is frozen. It isn't extrapolated to a complete basis.", "thermal_terms": "An ideal gas at 1 bar, of rigid rotors with PBE0-D3(BJ)'s unscaled harmonic vibrations. The entropy of modes under about 100 cm⁻¹ is damped by Grimme's formula. Only one conformer counts, so entropies and free energies of floppy molecules are rough. All the methods share these terms, and the spin–orbit shift.", "charges_and_bond_orders": "Intrinsic charges and spin populations come from the DFT code's own form of intrinsic atomic orbitals, and bond orders are Wiberg–Mayer indices in similar orbitals.", "spin_orbit_coupling": "Its shift is that of self-consistent two-component PBE0, in a triple-zeta basis with spin–orbit core potentials on heavy atoms. A light degenerate radical has its first-order lowering instead, and a free F, Cl or Br atom has its hydride's shift plus that lowering (an atom's from the DFT code's built-in PBE atom)."}, "check_against_measurements": "This reaction counts as unchecked, as the check had too few cases like it. On 25 measured binding enthalpies of neutral ligands (mostly CO on transition metals, and amines and ethers on group 13), ωB97M-V is off by a mean of 13 kJ/mol (12%), and misses the marks that were set beforehand.", "check_of_the_search": "Of 139 random reactions that were searched again, with 2.5 times the effort and other random starts, 0 of 263 species and 2 of 32 saddles came out over 4 kJ/mol lower. The largest fall in a barrier was 41 kJ/mol (13%). The reaction enthalpies moved by a mean of 0.1 kJ/mol (0.04%). That leaves out 1 whose repeat hadn't ended.", "doubts": ["Some of these results are doubtful; see the notes after them."], "products_less_reactants": {"enthalpy_at_298_K_kJ_per_mol": {"ωB97M-V": 336.4, "PBE0-D3(BJ)": 347.3, "r²SCAN-D4": 361.5, "ωB97M(2)": 400.7, "CCSD(T)": 376.8}, "agreement": "The 5 values agree on its sign. They span 64 kJ/mol, or 19% of ωB97M-V's.", "its_parts_kJ_per_mol": {"ωB97M-V electronic energy": 342.1, "spin–orbit shift": -0.5, "PBE0-D3(BJ) zero-point energy": -7.7, "heating to 298 K": 2.4}, "PBE0-D3(BJ)_entropy_at_298_K_J_per_mol_K": 196, "ωB97M-V_Gibbs_energy_at_1_bar_kJ_per_mol": {"298 K": 278, "500 K": 238, "700 K": 198}, "D3(BJ)_dispersion's_part_of_PBE0's_value_kJ_per_mol": 23.6}, "the_broken_bond_in_PBE0-D3(BJ)": {"ligand": "dmbd", "binds": "by 4 of its 4 possible donor atoms", "distances_Å": {"Ru–C": [2.128, 2.128, 2.137, 2.138]}, "sum_of_those_bonds'_orders": 1.97, "ligand's_intrinsic_charge_e": -0.41, "ligand's_Bader_charge_e": -0.43, "electronic_energy_to_part_the_unrelaxed_fragments_kJ_per_mol": 554, "their_relaxation_afterwards_kJ_per_mol": {"the rest": -4, "the ligand": -195}}, "repeat_with_ωB97M-V's_structures": {"reaction": {"enthalpy_at_298_K_kJ_per_mol": {"ωB97M-V": 335.0, "PBE0-D3(BJ)": 345.3, "r²SCAN-D4": 360.7, "ωB97M(2)": 399.1}, "change_from_the_first_kJ_per_mol": {"ωB97M-V electronic energy": 0.4, "zero-point energy": -1.8}}}, "ceilings_on_the_rate": {"method": "A rough ceiling, as no path was searched: the equilibrium constant, times the rate at which the two products would rejoin if every collision of hard spheres 5 Å across did so, and at most kT/h. A barrier to rejoining, a change of spin or the need to line up makes the real rate lower, perhaps by powers of ten. It's the forward rate alone, in the high-pressure limit, so a small molecule at a reactor's pressure can be far slower, and a surface far faster. The rates aren't checked against measurements, and an error of 10 kJ/mol changes one 8-fold at 300 °C. The methods share their entropies, whose error can be tenfold too, and isn't in the spread.", "200 °C": {"log10_of_the_rate_per_s": {"ωB97M-V": -17.1, "PBE0-D3(BJ)": -18.3, "r²SCAN-D4": -19.9, "ωB97M(2)": -24.2, "CCSD(T)": -21.6}, "spread_across_methods_in_powers_of_ten": 7.1, "in_ωB97M-V": {"set_by": "the products' parting", "ΔH_kJ_per_mol": 335, "log10_of_the_prefactor_of_exp(−ΔH/RT)_per_s": 19.8}}, "300 °C": {"log10_of_the_rate_per_s": {"ωB97M-V": -10.7, "PBE0-D3(BJ)": -11.7, "r²SCAN-D4": -12.9, "ωB97M(2)": -16.5, "CCSD(T)": -14.3}, "spread_across_methods_in_powers_of_ten": 5.9, "in_ωB97M-V": {"set_by": "the products' parting", "ΔH_kJ_per_mol": 333, "log10_of_the_prefactor_of_exp(−ΔH/RT)_per_s": 19.7}}, "400 °C": {"log10_of_the_rate_per_s": {"ωB97M-V": -6.2, "PBE0-D3(BJ)": -7.0, "r²SCAN-D4": -8.1, "ωB97M(2)": -11.1, "CCSD(T)": -9.3}, "spread_across_methods_in_powers_of_ten": 5.0, "in_ωB97M-V": {"set_by": "the products' parting", "ΔH_kJ_per_mol": 332, "log10_of_the_prefactor_of_exp(−ΔH/RT)_per_s": 19.6}}}, "species": [{"species": "Ru(C6H6)(dmbd)", "name": "(benzene)(2,3-dimethylbutadiene)ruthenium", "formula": "C12H16Ru", "spin": "singlet", "spins_tried": ["singlet", "triplet"], "starts_relaxed": {"by the learned potential": 38, "by DFT, until clearly higher": 3}, "in_PBE0-D3(BJ)": {"bonds_to_the_centre": [{"ligand": "C6H6", "count": 1, "binds": "by 6 of its 6 possible donor atoms", "distances_Å": {"Ru–C": [2.189, 2.196, 2.2, 2.208, 2.219, 2.222]}, "sum_of_those_bonds'_orders": 1.87, "ligand's_intrinsic_charge_e": -0.19}, {"ligand": "dmbd", "count": 1, "binds": "by 4 of its 4 possible donor atoms", "distances_Å": {"Ru–C": [2.128, 2.128, 2.137, 2.138]}, "sum_of_those_bonds'_orders": 1.97, "ligand's_intrinsic_charge_e": -0.41}], "angles_degrees": {"C6H6–Ru–dmbd": [174]}, "centre's_charge_e": {"intrinsic": 0.6, "Bader": 0.64}, "dipole_moment_D": 1.78, "highest_filled_level_eV": -5.32, "orbital_gap_eV": 5.04, "zero_point_energy_kJ_per_mol": 647.3, "entropy_at_298_K_J_per_mol_K": 455, "strongest_harmonic_infrared_bands_[cm⁻¹,km/mol]": [[3038, 81], [3105, 30], [3114, 60], [3134, 42], [3187, 34]], "atoms_Å": "Ru 0.000 0.000 0.000; C 1.098 -0.459 -1.845; C 1.987 0.203 -0.975; C 1.605 1.435 -0.394; C 0.385 2.045 -0.770; C -0.489 1.373 -1.648; C -0.145 0.118 -2.200; H 1.352 -1.445 -2.213; H 2.916 -0.270 -0.689; H 2.260 1.927 0.314; H 0.086 2.985 -0.325; H -1.460 1.800 -1.863; H -0.827 -0.401 -2.857; C -1.828 0.065 1.106; C -0.712 0.067 2.004; C -0.476 1.186 2.969; C 0.185 -1.034 1.851; C 1.448 -1.175 2.641; C -0.174 -1.966 0.824; H -2.418 0.977 1.074; H -2.417 -0.834 0.960; H 0.582 1.409 3.109; H -0.895 0.938 3.950; H -0.973 2.093 2.623; H 2.173 -1.773 2.088; H 1.249 -1.694 3.585; H 1.907 -0.217 2.883; H -1.188 -2.344 0.752; H 0.581 -2.703 0.565"}}, {"species": "Ru(C6H6)", "name": "(benzene)ruthenium", "formula": "C6H6Ru", "spin": "triplet", "⟨S²⟩_in_ωB97M-V": 2.02, "spins_tried": ["singlet", "triplet", "quintet"], "electronic_energies_of_other_low_spins_over_this_one_kJ_per_mol": {"broken-symmetry singlet (a mixture of spins, with ⟨S²⟩ = 1.01 in ωB97M-V)": {"ωB97M-V": 30.3, "PBE0-D3(BJ)": 34.0, "r²SCAN-D4": 33.0, "ωB97M(2)": 29.0}}, "starts_relaxed": {"by the learned potential": 126, "by DFT, until clearly higher": 3}, "in_PBE0-D3(BJ)": {"bonds_to_the_centre": [{"ligand": "C6H6", "count": 1, "binds": "by 6 of its 6 possible donor atoms", "distances_Å": {"Ru–C": [2.221, 2.221, 2.221, 2.222, 2.223, 2.223]}, "sum_of_those_bonds'_orders": 2.18, "ligand's_intrinsic_charge_e": -0.4}], "centre's_charge_e": {"intrinsic": 0.4, "Bader": 0.35}, "centre's_intrinsic_spin_population": 1.85, "dipole_moment_D": 0.74, "highest_filled_level_eV": -4.81, "orbital_gap_eV": 3.15, "zero_point_energy_kJ_per_mol": 266.6, "entropy_at_298_K_J_per_mol_K": 322, "strongest_harmonic_infrared_bands_[cm⁻¹,km/mol]": [[617, 25], [823, 48], [850, 16], [1013, 29], [3210, 35]], "atoms_Å": "Ru 0.000 0.000 0.000; C 1.942 0.551 -0.931; C 0.893 1.108 -1.707; C -0.144 0.276 -2.199; C -0.133 -1.115 -1.916; C 0.916 -1.672 -1.140; C 1.954 -0.839 -0.647; H 2.734 1.187 -0.555; H 0.885 2.169 -1.923; H -0.945 0.701 -2.790; H -0.924 -1.750 -2.291; H 0.925 -2.732 -0.924; H 2.754 -1.264 -0.055"}}, {"species": "dmbd", "name": "2,3-dimethyl-1,3-butadiene", "formula": "C6H10", "smiles": "C=C(C)C(=C)C", "spin": "singlet"}], "notes_on_the_results": {"doubts": ["ωB97M-V's reaction energy is 40 kJ/mol below CCSD(T)'s 383 (both electronic), so the main value is unsure.", "The reaction energy by ωB97M(2) lies 39 kJ/mol outside the range of ωB97M-V, PBE0-D3(BJ) and r²SCAN-D4. Either side may be wrong, as where one determinant describes a species badly."]}, "run_times": ["search over shapes, conformers and spins, with the learned potential OrbMol-v2, 3 runs (13 to 29 atoms): 27 to 239 s each on 4 vCPUs (AMD EPYC, Intel Xeon).", "PBE0-D3(BJ) relaxations and vibrations, in the DFT code (29 atoms): 454 s on 16 vCPUs (AMD EPYC).", "single points in four functionals, with PBE0's charges and bond orders, in the DFT code, 2 runs (29 atoms): 213 to 245 s each on 16 vCPUs (AMD EPYC).", "PBE0-D3(BJ) relaxations and vibrations, in the DFT code (13 atoms): 578 s on 8 vCPUs (AMD EPYC).", "single points in four functionals, with PBE0's charges and bond orders, in the DFT code, 3 runs (13 atoms): 264 to 769 s each on 8 vCPUs (AMD EPYC, Intel Xeon).", "PBE0-D3(BJ) relaxations and vibrations, in the DFT code (16 atoms): 54 s on 4 vCPUs (AMD EPYC).", "single points in four functionals, with PBE0's charges and bond orders, in the DFT code, 2 runs (16 atoms): 47 to 69 s each on 4 vCPUs (AMD EPYC).", "PBE0 single points without and with spin–orbit coupling, in the DFT code (29 atoms): 42 s on 8 vCPUs (AMD EPYC).", "CCSD(T) in a triple-zeta basis, and MP2 in a quadruple-zeta one, in the DFT code (29 atoms): 83 s on one H200.", "PBE0 single points without and with spin–orbit coupling, in the DFT code, 2 runs (13 to 16 atoms): 7 to 83 s each on 4 vCPUs (AMD EPYC).", "CCSD(T) in a triple-zeta basis, and MP2 in a quadruple-zeta one, in the DFT code, 2 runs (13 to 16 atoms): 40 to 1,125 s each on 16 vCPUs (AMD EPYC).", "PBE0-D3(BJ) single points of the two unrelaxed fragments, in the DFT code (13 atoms): 26 s on 8 vCPUs (Intel Xeon).", "ωB97M-V relaxation and vibrations, in the DFT code (29 atoms): 419 s on 32 vCPUs (Intel Xeon).", "ωB97M-V relaxation and vibrations, in the DFT code, 2 runs (13 to 16 atoms): 79 to 372 s each on 8 vCPUs (AMD EPYC)."]}